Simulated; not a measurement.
{"material": "amorphous Sb₅₄Te₄₆", "nominal_atomic_percent": {"Sb": 54.0, "Te": 46.0}, "how_its_cells_were_made": "A learned potential (a NEP) cooled 6 melts of about 100 atoms (starting temperature 1200 K) at 2.1 K/ps, under 0.3 GPa, and another, PET-MAD, annealed them. VASP, in r²SCAN+rVV10 without spin, then relaxed each glass's atoms and volume at 0 K. The melts were cooled under a load, which was chosen to bring six trial glasses near their measured densities. So fast a quench leaves more disorder than a real glass has, and the composition may really crystallise or unmix.", "cell": "Number 6 of 6. One cell's values scatter about the glass's.", "atoms_in_the_cell": {"Sb": 54, "Te": 46}, "structure": {"method": "A learned potential's quench, last relaxed in r²SCAN+rVV10 by our DFT code.", "cubic_cell_side_angstrom": 15.195, "positions_angstrom": {"Sb": [[3.24, 12.43, 3.36], [5.21, 2.04, 10.22], [9.25, 7.96, 7.95], [0.07, 1.92, 9.84], [10.89, 12.05, 8.95], [6.52, 13.88, 14.23], [8.99, 4.49, 0.16], [5.14, 7.6, 8.05], [10.55, 13.77, 0.58], [3.1, 10.38, 10.88], [14.28, 3.0, 3.28], [9.95, 8.35, 14.15], [0.65, 7.43, 2.38], [9.06, 12.68, 13.52], [2.14, 4.68, 7.94], [0.73, 5.23, 4.29], [14.24, 7.69, 12.53], [14.24, 10.2, 10.97], [9.39, 1.29, 2.53], [3.52, 7.84, 2.73], [11.75, 5.01, 9.63], [1.02, 3.92, 11.72], [3.18, 13.61, 9.84], [2.21, 0.59, 5.77], [14.11, 1.06, 14.03], [11.35, 5.28, 4.79], [3.31, 7.65, 12.01], [3.0, 3.89, 3.04], [14.68, 13.25, 2.47], [13.31, 10.65, 2.8], [10.02, 9.75, 11.62], [3.65, 9.89, 4.72], [5.58, 2.37, 0.75], [8.87, 1.04, 10.2], [13.31, 8.67, 6.71], [6.04, 12.73, 1.82], [14.41, 4.47, 0.29], [13.58, 14.72, 6.21], [6.44, 6.46, 2.31], [14.84, 14.9, 11.6], [6.58, 10.15, 4.58], [4.14, 9.68, 0.64], [1.43, 8.46, 14.05], [5.82, 0.74, 4.61], [5.61, 8.39, 13.65], [8.84, 4.41, 5.85], [11.67, 2.21, 13.08], [12.76, 8.96, 14.66], [2.55, 0.97, 8.69], [7.35, 13.96, 7.49], [2.34, 14.38, 12.53], [13.53, 4.48, 12.77], [7.14, 10.76, 10.18], [11.25, 11.71, 4.51]], "Te": [[1.03, 11.25, 12.79], [6.91, 7.51, 5.73], [1.77, 5.66, 0.06], [10.59, 2.33, 5.26], [1.6, 11.76, 1.14], [14.72, 2.14, 6.02], [7.95, 1.07, 14.99], [4.46, 13.82, 6.05], [10.03, 5.8, 13.04], [10.44, 14.54, 11.89], [9.33, 6.54, 2.1], [7.48, 7.86, 10.29], [4.03, 3.11, 5.55], [1.41, 1.62, 2.35], [4.32, 0.05, 1.82], [12.87, 6.59, 1.2], [0.68, 12.68, 8.91], [0.05, 9.45, 4.65], [6.71, 14.05, 10.26], [7.84, 13.87, 3.71], [11.32, 2.95, 1.08], [8.81, 10.82, 7.51], [7.23, 3.23, 2.97], [13.03, 5.31, 7.09], [5.47, 11.26, 12.67], [6.92, 9.49, 1.85], [12.99, 11.57, 7.06], [2.65, 7.13, 6.59], [11.0, 8.45, 5.1], [7.1, 1.55, 7.11], [3.75, 1.67, 12.65], [0.7, 13.2, 5.18], [5.91, 5.63, 14.89], [10.25, 14.49, 7.68], [13.26, 13.6, 14.89], [12.11, 14.54, 3.84], [12.1, 11.35, 12.67], [9.08, 4.81, 8.7], [4.36, 4.75, 9.68], [7.46, 2.98, 11.82], [1.19, 9.91, 8.64], [11.65, 8.34, 9.74], [4.98, 10.45, 8.21], [11.8, 2.08, 10.07], [0.35, 5.97, 9.83], [10.28, 11.2, 1.65]]}}, "density": {"method": "The volume that VASP's r²SCAN+rVV10 gave after the learned potential's quench.", "known_error": "It was about 4% under the measured density in 32 chalcogenide glasses and films.", "g_per_cm3": 5.89}, "thermal_conductivity": {"method": "Calculated by the harmonic theory of Allen and Feldman, in r²SCAN+rVV10 without spin, by our plane-wave PAW DFT code. That relaxed the cell's atoms again at its volume, to 0.003 eV/Å, and found its force constants by perturbation theory, at 300 eV and Γ. They were interpolated to 4×4×4 wavevectors. The long-ranged forces of the Born charges are left out in this cell, where the filled and empty levels at that k-point, which may be a defect's, lie within 0.5 eV, and the levels there are smeared by 0.05 eV. A mode's diffusivity sums its couplings to the others by the heat flux, and we gave that sum's delta function a Gaussian's standard deviation of 0.27 meV, which is four spacings of the lower half of the modes. The modes have Bose–Einstein statistics, and the structure is frozen at every temperature. Anharmonicity, the long free paths of sound waves, any electrons' heat and a film's interfaces are left out.", "known_error": "It usually reads low, and it failed its check on changes. For about 35 chalcogenide glasses and films at room temperature, it gave a median of about 0.75 of the measured value, and 0.6 to 1.15 for eight in ten. Most bulk selenides read about 0.7, as did Ge₂Sb₂Te₅, the best-measured film, while one laboratory's films and two Te-rich glasses mostly read high. It followed the changes among bulk Ge–Ga–Se glasses, but among like tellurides it did worse than assuming none. Other temperatures are unchecked, and many such glasses soften or crystallise below 600 K.", "cautions": ["Some of these results are doubtful; see the notes after them."], "at_300_k_w_per_m_k": 0.17, "along_x_y_and_z_at_300_k_w_per_m_k": [0.169, 0.193, 0.147], "by_temperature_w_per_m_k": {"100 K": 0.159, "150 K": 0.166, "200 K": 0.168, "250 K": 0.169, "300 K": 0.17, "400 K": 0.171, "500 K": 0.171, "600 K": 0.171}, "notes_on_the_results": {"cautions": ["In this cell, some interpolated modes away from Γ are imaginary, and are left out."]}}, "notes_on_the_results": {"remarks": ["6 of the 6 melts showed Bragg peaks at first, and ended amorphous only when cooled again, faster."]}, "run_times": ["r²SCAN+rVV10 relaxation, perturbation theory and Allen–Feldman sums in our DFT code (100 atoms): 2,958 s on 16 vCPUs (AMD EPYC)."]}